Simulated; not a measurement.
{"formula": "MgNiIr2B", "space_group": "P4/mmm", "property": "relaxed structure and formation energy", "method": {"name": "r²SCAN", "program": "our DFT code", "known_error": "On magnetic metals in our tests, it missed measured formation enthalpies by 0.08 eV per atom and volumes by 2% on average. Its competing phases and elements may have used any of our builds. Put on one zero, their energies agreed within 0.13 meV per atom in nine of ten, but about one magnetic run in fifty ended in another state."}, "notes": ["A learned potential took the relaxation's first steps, and DFT finished it. No distortion of lower symmetry was looked for, except any that an order of spins or orbitals brings, so the crystal may be unstable against one.", "The values with spin–orbit coupling rest on a further run, with no atom moved and the spins started along c. All the others leave it out. In our tests on six compounds, our DFT code and VASP differed by 0.01 eV per atom on average in the coupling's effect on the formation energy.", "The hull is built from a list of measured and predicted phases of these elements, in the same method. Most of those were relaxed by a learned potential and then loosely by DFT, which in a few left the potential's cell as it was.", "In our tests the cohesive energies of 22 transition metals missed by 0.4 eV per atom on average, and a compound carries its elements' errors in proportion.", "The states at the Fermi level are averaged over about 0.1 eV.", "Our list of phases has no other structure of this formula, so none was compared.", "r²SCAN can give a metal moments that are too large, or that the real one lacks, and can choose the wrong order."], "structure": {"cell": {"a": 4.084, "c": 3.869}, "sites": [["Mg", "1a", 0, 0, 0], ["Ni", "1c", 0.5, 0.5, 0], ["Ir", "2e", 0, 0.5, 0.5], ["B", "1d", 0.5, 0.5, 0.5]], "relaxed_in": "r²SCAN", "before_relaxation": {"source": "a calculated one from the Alexandria database", "space_group": "P4/mmm", "cell": {"a": 4.118, "c": 3.902}, "sites": [["Mg", "1a", 0, 0, 0], ["Ni", "1c", 0.5, 0.5, 0], ["Ir", "2e", 0, 0.5, 0.5], ["B", "1d", 0.5, 0.5, 0.5]]}}, "values": {"formation_energy_eV_per_atom": -0.316, "energy_above_hull_meV_per_atom": 99, "cohesive_energy_eV_per_atom": 5.68, "band_gap_eV": 0.0, "states_at_fermi_level_per_eV_per_atom": 0.29, "unenhanced_sommerfeld_coefficient_mJ_per_K2_per_mol_of_atoms": 0.69, "density_g_per_cm3": 12.31, "volume_Å3_per_atom": 12.91, "magnetic_order": "ferromagnetic", "kind_of_order_is_decided_in_this_method": true, "net_moment_μB_per_formula_unit": 0.95, "formation_energy_with_spin_orbit_eV_per_atom": -0.3, "band_gap_with_spin_orbit_eV": 0.0, "states_at_fermi_level_with_spin_orbit_per_eV_per_atom": 0.33, "dimensions_of_bonding": 3, "is_polar": false, "nearest_neighbours_Å": {"Ni–B": 1.93, "Ir–B": 2.04, "Mg–Ir": 2.81}, "neighbours": {"Mg": "8 Ir at 2.81 Å and 4 Ni at 2.89 Å [cuboctahedron]", "Ni": "2 B at 1.93 Å (180° apart), 8 Ir at 2.81 Å and 4 Mg at 2.89 Å", "Ir": "2 B at 2.04 Å (180° apart), 4 Mg at 2.81 Å, 4 Ni at 2.81 Å and 4 Ir at 2.89 Å", "B": "2 Ni at 1.93 Å and 4 Ir at 2.04 Å [BNi₂Ir₄ octahedron]"}, "shortest_distances_of_other_pairs_Å": {"Mg–Mg": 3.87, "Ni–Ni": 3.87}, "lowest_mixture_of_other_formulas": [{"formula": "Mg2NiIr5B2", "space_group": "P4/mbm", "share_of_atoms": 0.706, "formation_energy_eV_per_atom": -0.428, "structure_is_from": "the Materials Project"}, {"formula": "Mg2Ni21B6", "space_group": "Fm-3m", "share_of_atoms": 0.171, "formation_energy_eV_per_atom": -0.269, "structure_is_from": "Alexandria"}, {"formula": "Mg2Ir2B", "space_group": "Immm", "share_of_atoms": 0.118, "formation_energy_eV_per_atom": -0.568, "structure_is_by_analogy": true}, {"formula": "Ni", "share_of_atoms": 0.006}], "energy_above_that_mixture_meV_per_atom": 99}, "notes_on_the_results": {"notes": ["The formation energy is relative to hcp Mg, ferromagnetic fcc Ni, fcc Ir and α-rhombohedral B.", "Its electrons could fill whole bands, but these overlap the next by at least 1.61 eV."]}, "run_times": {"relaxation_and_ground_state": ["The learned potential PET-OMat, first guess at the structure, which DFT may not use (5 atoms): 13 s on 4 vCPUs (Intel Xeon).", "Our DFT code, r²SCAN single point, 12 runs: from 5 s (5 atoms, 490 k-points, light settings) to 17 s (5 atoms, 1,296 k-points, spin-polarised) on 4 vCPUs (AMD EPYC), summing to 1.8 min.", "Our DFT code, r²SCAN single point, 2 runs (spin-polarised): 9 s (10 atoms, 9×9×9 k-mesh) and 13 s (20 atoms, 160 k-points, light settings) on 16 vCPUs (AMD EPYC).", "Our DFT code, r²SCAN relaxation (5 atoms, 588 k-points, spin-polarised, 5 steps): 17 s on 4 vCPUs (AMD EPYC).", "Our DFT code, r²SCAN single point, 2 runs (10 atoms, spin-polarised, light settings): 23 s (294 k-points) and 28 s (250 k-points) on 4 vCPUs (AMD EPYC).", "Our DFT code, r²SCAN single point with band energies (5 atoms, 1,296 k-points, bands at 307 k-points, spin-polarised): 9 s on 16 vCPUs (AMD EPYC).", "Our DFT code, r²SCAN single point with density of states (5 atoms, 250 k-points, 2,000-point k-mesh for the density of states, spin-polarised): 13 s on 4 vCPUs (AMD EPYC).", "Our DFT code, r²SCAN+SOC single point with density of states (5 atoms, 250 k-points, 2,000-point k-mesh for the density of states): 15 s on 16 vCPUs (AMD EPYC).", "Together these used 26 vCPU-minutes."]}}